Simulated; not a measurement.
{"formula": "Ba3CaGe2O6", "space_group": "P-3m1", "property": "Seebeck coefficient against doping and temperature", "of": {"carriers": "electrons"}, "method": {"name": "Boltzmann equation at a constant relaxation time, on r²SCAN's bands with spin–orbit coupling", "program": "The DFT code and BoltzTraP2 26.3.1", "known_error": "In our only tests with gaps over 1 eV in r²SCAN, on three oxides and TiCoSb, whose gaps reach 2.2 eV, it fell short of all 14 measured coefficients, typically by a third."}, "notes": ["BoltzTraP2 interpolated the bands from 135 k-points that symmetry leaves distinct, and misses further points near the edges by about 2 meV.", "Each mass is that of one parabolic band with as many electrons and the same conductivity or Seebeck coefficient.", "The values without an axis are for grains of all orientations side by side.", "While one sign of carrier conducts, the coefficient depends on how the relaxation time changes with energy, and not on its length. The second set of values has scattering in proportion to the density of states, which in doped crystals missed measurements by more, nearly always falling short, and sometimes had the wrong sign.", "Doping only moves the Fermi level in the static crystal's bands, which is crude at 10²¹ per cm³. Phonon drag and polarons are left out, and whether the crystal can be so doped or so heated isn't calculated.", "The remaining notes are on the crystal's structure and ground state.", "The gap in r²SCAN is typically 20 to 30% too narrow, by our tests."], "caution": "Some of these results are doubtful; see the notes after them.", "structure": {"cell": {"a": 5.935, "c": 6.988}, "sites": [["Ba", "1a", 0, 0, 0], ["Ba", "2d", "1/3", "2/3", 0.357], ["Ca", "1b", 0, 0, 0.5], ["Ge", "2d", "1/3", "2/3", 0.8306], ["O", "6i", 0.1782, 0.8218, 0.6976]], "relaxed_in": "r²SCAN", "starting_structure": "a guess, made by putting other elements into another crystal's structure, and relaxing or resizing it with learned potentials"}, "values": {"net_doping_per_cm3": [1e+18, 1e+19, 1e+20, 1e+21], "seebeck_coefficient_microvolt_per_K": {"300 K": [-600, -403, -220, -84], "600 K": [-710, -512, -317, -141], "900 K": [-762, -564, -367, -178]}, "seebeck_coefficient_with_scattering_by_density_of_states_microvolt_per_K": {"300 K": [-516, -320, -142, -53], "600 K": [-631, -434, -243, -94], "900 K": [-701, -503, -308, -139]}, "seebeck_coefficient_by_axis_microvolt_per_K": {"a": {"300 K": [-604, -408, -224, -85], "600 K": [-714, -516, -321, -143], "900 K": [-765, -567, -370, -180]}, "c": {"300 K": [-563, -366, -182, -61], "600 K": [-665, -468, -274, -107], "900 K": [-717, -518, -322, -136]}}, "conductivity_over_relaxation_time_1e18_per_ohm_m_s": {"300 K": [0.026, 0.26, 2.6, 25], "600 K": [0.025, 0.25, 2.4, 23], "900 K": [0.023, 0.23, 2.2, 21]}, "conductivity_over_relaxation_time_by_axis_1e18_per_ohm_m_s": {"a": {"300 K": [0.035, 0.35, 3.5, 34], "600 K": [0.034, 0.34, 3.4, 32], "900 K": [0.032, 0.32, 3.1, 30]}, "c": {"300 K": [0.0095, 0.094, 0.85, 4.9], "600 K": [0.0063, 0.063, 0.6, 4.4], "900 K": [0.0047, 0.047, 0.45, 3.6]}}, "fermi_level_above_the_conduction_band_bottom_eV": {"300 K": [-0.11, -0.05, 0.02, 0.14], "600 K": [-0.28, -0.16, -0.04, 0.12], "900 K": [-0.49, -0.31, -0.12, 0.09]}, "conductivity_mass_in_electron_masses": {"300 K": [1.1, 1.1, 1.1, 1.1], "600 K": [1.1, 1.1, 1.1, 1.2], "900 K": [1.2, 1.2, 1.3, 1.3]}, "seebeck_mass_in_electron_masses": {"300 K": [2.3, 2.3, 2.5, 2.9], "600 K": [2.7, 2.7, 2.7, 2.8], "900 K": [2.7, 2.7, 2.7, 2.6]}, "highest_power_factor_over_relaxation_time_1e10_W_per_m_K2_s": {"300 K": 19, "600 K": 46, "900 K": 67}, "doping_at_that_power_factor_per_cm3": {"300 K": 6e+20, "600 K": 9e+20, "900 K": 1e+21}, "seebeck_coefficient_at_that_power_factor_microvolt_per_K": {"300 K": -115, "600 K": -149, "900 K": -178}, "gap_of_these_bands_eV": 2.49}, "ground_state": {"method": "r²SCAN", "program": "dft", "energy_above_hull_meV_per_atom": 0, "magnetic_order": "none"}, "notes_on_the_results": {"notes": ["The bands have a gap of 2.49 eV, against a gap of 2.49 eV without spin–orbit coupling.", "Within 0.3 eV of their bottom, the conduction bands have minima at A (one valley, shared by 2 bands) and at K (2 valleys, 0.08 eV higher). Valleys with a barrier of under 15 meV between them count as one.", "The highest power factor is sought among the dopings of 10¹⁷ to 10²¹ per cm³ that give the coefficient the carriers' own sign, and leave the Fermi level within 0.5 eV of the gap. At 900 K it is still rising at one of those limits."]}, "run_times": {"this_property": ["r²SCAN+SOC single point with band energies, 3 runs (12 atoms, 4×4×4 k-mesh): from 11 s (bands at 31 k-points) to 21 s (bands at 106 k-points) on 16 vCPUs (Intel Xeon), summing to 43 s.", "BoltzTraP2, band interpolation and Boltzmann transport (12 atoms, 4 bands, 135 irreducible k-points): 3 s on 4 vCPUs (Intel Xeon).", "BoltzTraP2, band interpolation and search for valleys (12 atoms, 4 bands, 135 irreducible k-points): 2 s on 4 vCPUs (Intel Xeon).", "Together these used 12 vCPU-minutes."]}}